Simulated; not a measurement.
{"series": "Non-metal atoms through graphene with a six-atom hole (one ring) whose 6 rim atoms are replaced by N", "what_changes": "the atom", "about": "These values are gathered from the members' own records, and the series may have further members that aren't given here. A pair of members is compared in the methods that have both. The methods disagree on it if two put it in opposite orders, each by more than any stated margin, and it's otherwise too close to tell if one is within that margin. Signs are counted likewise. A percentage is null where the mean size is within the margin. Agreement between methods doesn't show that they're right.", "quantities": [{"quantity": "the barrier for one neutral atom to pass through, from where it lands on the upper face (0 where it falls into the opening; a low one can hide a deep trap, as it leaves out the energy to get away), in eV", "methods_and_checks": ["Plane-wave PAW DFT in VASP 6.6.1, on a neutral, free-standing sheet. r²SCAN+rVV10 (in TaS₂ and NbS₂, rev-vdW-DF2) relaxed the minima and paths, which the learned potential PET-MAD-S 1.6 proposed, and the other functionals are single points at its structures. Energies are static, with no zero-point terms. This kind missed its only measured barrier: r²SCAN+rVV10 gives 4.2 eV for H through flat graphene, four times the 1.0 eV that one lab infers for it (Sun et al., arXiv:1912.09220), perhaps of another process. H's binding to graphene is within 3% of a value inferred from its lifetime on graphite, and Si's bond in graphene's vacancy within 4% of its imaged length. Six of seven observed sites or moments are right. The exception is H on h-BN, which is seen on B in a thin film, and here rests unbonded. Nothing is checked for the chalcogenides, or for a barrier at a defect. The search can miss a lower path or minimum. Two random cases that were searched again, harder and from another seed, gave the same within 1 meV, which is too few to say how often. The cell's size is still untested for atoms. The other functionals are at the main one's lattice constant, so part of their spread is strain. In graphene and h-BN, RPBE gains about 0.8 eV for each Å by which the sheet's bonds lengthen in all, which can be most of a low barrier, and rev-vdW-DF2 a third of that. "], "members": [{"member": "H", "note": "From above the atom relaxes as far as it does from below, so no barrier was found on the way in. What holds it back is the depth of its minimum. Another drop stopped further out, at a height of 1.2 Å and 3.3 eV higher in r²SCAN+rVV10, and the hop in from there wasn't climbed. In r²SCAN+rVV10 the opening holds the atom 2.6 eV more tightly than the perfect sheet's face does, so getting away costs more than passing.", "r²SCAN+rVV10": 0.0}, {"member": "C", "note": "From above the atom relaxes as far as it does from below, so no barrier was found on the way in. What holds it back is the depth of its minimum. In r²SCAN+rVV10 the opening holds the atom 3.0 eV more tightly than the perfect sheet's face does, so getting away costs more than passing. The guest is one of the sheet's own elements, so it can fill an empty site, or change places with one of the sheet's atoms. Only its own passage was searched, and such an exchange may be far easier, so no rate is given.", "r²SCAN+rVV10": 0.0}, {"member": "N", "note": "From above the atom relaxes as far as it does from below, so no barrier was found on the way in. What holds it back is the depth of its minimum. Another drop stopped further out, at a height of 1.2 Å and 0.3 eV higher in r²SCAN+rVV10, and the hop in from there wasn't climbed. In r²SCAN+rVV10 the opening holds the atom 1.5 eV more tightly than the perfect sheet's face does, so getting away costs more than passing. The guest is one of the sheet's own elements, so it can fill an empty site, or change places with one of the sheet's atoms. Only its own passage was searched, and such an exchange may be far easier, so no rate is given.", "r²SCAN+rVV10": 0.0}, {"member": "F", "r²SCAN+rVV10": 0.84, "HSE06+D3(BJ)": 0.94, "rev-vdW-DF2": 0.75, "RPBE+D3(0)": 0.59}, {"member": "Si", "note": "From above the atom relaxes as far as it does from below, so no barrier was found on the way in. What holds it back is the depth of its minimum. In r²SCAN+rVV10 the opening holds the atom 4.5 eV more tightly than the perfect sheet's face does, so getting away costs more than passing.", "r²SCAN+rVV10": 0.0}, {"member": "S", "note": "From above the atom relaxes as far as it does from below, so no barrier was found on the way in. What holds it back is the depth of its minimum. In r²SCAN+rVV10 the opening holds the atom 1.2 eV more tightly than the perfect sheet's face does, so getting away costs more than passing.", "r²SCAN+rVV10": 0.0}, {"member": "Cl", "r²SCAN+rVV10": 0.61, "HSE06+D3(BJ)": 0.59, "rev-vdW-DF2": 0.59, "RPBE+D3(0)": 0.7}, {"member": "Se", "note": "From above the atom relaxes as far as it does from below, so no barrier was found on the way in. What holds it back is the depth of its minimum. In r²SCAN+rVV10 the opening holds the atom 1.6 eV more tightly than the perfect sheet's face does, so getting away costs more than passing.", "r²SCAN+rVV10": 0.0}, {"member": "Br", "r²SCAN+rVV10": 0.56, "HSE06+D3(BJ)": 0.81, "rev-vdW-DF2": 0.38, "RPBE+D3(0)": 0.58}], "agreement": {"margin": 0.1, "all methods": {"on_each_member's_sign": {"agree": 3, "disagree": 0}, "on_each_pair's_order": {"agree": 0, "disagree": 2, "too_close_to_tell": 1}}, "HSE06+D3(BJ) against r²SCAN+rVV10": {"on_each_member's_sign": {"agree": 3, "disagree": 0}, "on_each_pair's_order": {"agree": 2, "disagree": 0, "too_close_to_tell": 1}, "mean_difference": 0.11, "mean_absolute_difference_as_percent_of_the_mean_size": 18.4, "mean_absolute_difference_in_changes_between_members_as_percent_of_their_mean_size": 96.4}, "rev-vdW-DF2 against r²SCAN+rVV10": {"on_each_member's_sign": {"agree": 3, "disagree": 0}, "on_each_pair's_order": {"agree": 2, "disagree": 0, "too_close_to_tell": 1}, "mean_difference": -0.0967, "mean_absolute_difference_as_percent_of_the_mean_size": 14.4, "mean_absolute_difference_in_changes_between_members_as_percent_of_their_mean_size": 57.1}, "RPBE+D3(0) against r²SCAN+rVV10": {"on_each_member's_sign": {"agree": 3, "disagree": 0}, "on_each_pair's_order": {"agree": 0, "disagree": 1, "too_close_to_tell": 2}, "mean_difference": -0.0467, "mean_absolute_difference_as_percent_of_the_mean_size": 17.9, "mean_absolute_difference_in_changes_between_members_as_percent_of_their_mean_size": 121.4}}}, {"quantity": "the atom's binding energy in the deepest minimum that was found at the opening with the sheet's atoms in their places, from the free atom (positive where it binds), in eV", "methods_and_checks": ["Plane-wave PAW DFT in VASP 6.6.1, on a neutral, free-standing sheet. r²SCAN+rVV10 (in TaS₂ and NbS₂, rev-vdW-DF2) relaxed the minima and paths, which the learned potential PET-MAD-S 1.6 proposed, and the other functionals are single points at its structures. Energies are static, with no zero-point terms. This kind missed its only measured barrier: r²SCAN+rVV10 gives 4.2 eV for H through flat graphene, four times the 1.0 eV that one lab infers for it (Sun et al., arXiv:1912.09220), perhaps of another process. H's binding to graphene is within 3% of a value inferred from its lifetime on graphite, and Si's bond in graphene's vacancy within 4% of its imaged length. Six of seven observed sites or moments are right. The exception is H on h-BN, which is seen on B in a thin film, and here rests unbonded. Nothing is checked for the chalcogenides, or for a barrier at a defect. The search can miss a lower path or minimum. Two random cases that were searched again, harder and from another seed, gave the same within 1 meV, which is too few to say how often. The cell's size is still untested for atoms. The other functionals are at the main one's lattice constant, so part of their spread is strain. In graphene and h-BN, RPBE gains about 0.8 eV for each Å by which the sheet's bonds lengthen in all, which can be most of a low barrier, and rev-vdW-DF2 a third of that. "], "members": [{"member": "H", "r²SCAN+rVV10": 3.43, "HSE06+D3(BJ)": 3.35, "rev-vdW-DF2": 3.5, "RPBE+D3(0)": 3.27}, {"member": "C", "r²SCAN+rVV10": 4.06, "HSE06+D3(BJ)": 4.03, "rev-vdW-DF2": 4.42, "RPBE+D3(0)": 4.09}, {"member": "N", "r²SCAN+rVV10": 1.99, "HSE06+D3(BJ)": 1.85, "rev-vdW-DF2": 2.35, "RPBE+D3(0)": 2.08}, {"member": "F", "r²SCAN+rVV10": 1.57, "HSE06+D3(BJ)": 1.34, "rev-vdW-DF2": 1.85, "RPBE+D3(0)": 1.49}, {"member": "Si", "r²SCAN+rVV10": 5.08, "HSE06+D3(BJ)": 5.01, "rev-vdW-DF2": 5.21, "RPBE+D3(0)": 4.73}, {"member": "S", "r²SCAN+rVV10": 1.78, "HSE06+D3(BJ)": 1.51, "rev-vdW-DF2": 2.03, "RPBE+D3(0)": 1.57}, {"member": "Cl", "r²SCAN+rVV10": 0.59, "HSE06+D3(BJ)": 0.44, "rev-vdW-DF2": 0.71, "RPBE+D3(0)": 0.56}, {"member": "Se", "r²SCAN+rVV10": 1.75, "HSE06+D3(BJ)": 1.48, "rev-vdW-DF2": 2.16, "RPBE+D3(0)": 1.64}, {"member": "Br", "r²SCAN+rVV10": 0.54, "HSE06+D3(BJ)": 0.43, "rev-vdW-DF2": 0.61, "RPBE+D3(0)": 0.49}], "agreement": {"margin": 0.1, "all methods": {"on_each_member's_sign": {"agree": 9, "disagree": 0}, "on_each_pair's_order": {"agree": 33, "disagree": 0, "too_close_to_tell": 3}}, "HSE06+D3(BJ) against r²SCAN+rVV10": {"on_each_member's_sign": {"agree": 9, "disagree": 0}, "on_each_pair's_order": {"agree": 34, "disagree": 0, "too_close_to_tell": 2}, "mean_difference": -0.15, "mean_absolute_difference_as_percent_of_the_mean_size": 6.5, "mean_absolute_difference_in_changes_between_members_as_percent_of_their_mean_size": 5.8}, "rev-vdW-DF2 against r²SCAN+rVV10": {"on_each_member's_sign": {"agree": 9, "disagree": 0}, "on_each_pair's_order": {"agree": 34, "disagree": 0, "too_close_to_tell": 2}, "mean_difference": 0.228, "mean_absolute_difference_as_percent_of_the_mean_size": 9.9, "mean_absolute_difference_in_changes_between_members_as_percent_of_their_mean_size": 8.8}, "RPBE+D3(0) against r²SCAN+rVV10": {"on_each_member's_sign": {"agree": 9, "disagree": 0}, "on_each_pair's_order": {"agree": 33, "disagree": 0, "too_close_to_tell": 3}, "mean_difference": -0.0967, "mean_absolute_difference_as_percent_of_the_mean_size": 5.3, "mean_absolute_difference_in_changes_between_members_as_percent_of_their_mean_size": 8.6}}}]}